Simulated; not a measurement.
{"formula": "C14H18MgO", "space_group": "C2/c", "property": "refractive index and optical absorption", "method": {"name": "r²SCAN+rVV10 by independent particles, moved to HSE06's gap, without excitons, local fields, phonons or spin–orbit coupling", "program": "dft", "known_error": "In our tests on three crystals of molecules or rare-gas atoms the refractive index was 6 to 9% too high, partly because their relaxed cells are denser than the measured ones."}, "notes": ["Local fields, which are strong in a molecule or a molecular ion, would lower the index most along its bonds, and can halve the birefringence, though they hardly changed a carbonate's.", "The onsets rest on HSE06's gap, which is too narrow in such crystals, and leave out excitons, which lower a real edge and so take back much of that error, or reverse it. In our two tests, that gap lay 0.3 and 0.4 eV above the measured edge of absorption.", "Coordinates of k are in the reciprocal axes of the conventional cell.", "The remaining notes are on the crystal's structure and ground state.", "In a crystal of molecules, the gap in r²SCAN+rVV10 was typically 35 to 45% narrower than by G₀W₀ in our tests."], "structure": {"cell": {"a": 12.16, "b": 9.532, "c": 11.138, "beta": 118.15}, "sites": [["Mg", "4e", 0, 0.1407, 0.25], ["H", "8f", 0.0233, 0.4048, 0.4418], ["H", "8f", 0.0412, 0.3263, 0.6563], ["H", "8f", 0.0672, 0.0766, 0.5887], ["H", "8f", 0.1117, 0.3913, 0.8931], ["H", "8f", 0.1286, 0.4421, 0.1948], ["H", "8f", 0.1307, 0.1476, 0.8462], ["H", "8f", 0.1498, 0.1861, 0.0902], ["H", "8f", 0.2488, 0.0717, 0.507], ["H", "8f", 0.26, 0.2778, 0.3476], ["C", "8f", 0.0123, 0.4064, 0.8239], ["C", "8f", 0.0284, 0.4472, 0.1609], ["C", "8f", 0.1178, 0.0117, 0.6777], ["C", "8f", 0.1513, 0.0491, 0.8132], ["C", "8f", 0.1593, 0.1277, 0.1779], ["C", "8f", 0.2124, 0.0673, 0.3978], ["C", "8f", 0.2189, 0.1754, 0.3144], ["O", "4e", 0, 0.3592, 0.25]], "relaxed_in": "r²SCAN+rVV10", "starting_structure": "a measured one from the Crystallography Open Database"}, "values": {"refractive_index_at_long_wavelengths": 1.72, "electronic_permittivity": 2.96, "refractive_index_at_589_nm": 1.75, "refractive_index_at_589_nm_by_polarisation": {"at 10° from a": 1.66, "along b": 1.78, "at 18° from c": 1.8}, "birefringence_at_long_wavelengths": 0.13, "birefringence_at_589_nm": 0.142, "abbe_number": 36, "onset_of_direct_absorption_at_1_per_μm_eV": 5.11, "onset_above_band_gap_eV": 0.09, "onset_of_direct_absorption_at_10_per_μm_eV": 5.96, "direct_absorption_at_589_nm_per_μm": 0, "efficiency_of_an_ideal_solar_cell_0.5_μm_thick_by_direct_absorption_percent": 0.0}, "ground_state": {"method": "r²SCAN+rVV10", "program": "dft", "energy_above_hull_meV_per_atom": 232, "magnetic_order": "none"}, "notes_on_the_results": {"notes": ["Every transition is moved up by 0.75 eV, which makes the least direct gap 5.08 eV, as in HSE06. The band gap in HSE06 is 5.01 eV, and without phonons nothing is absorbed between the two.", "The transition across r²SCAN+rVV10's least direct gap, at a point near k = (0, 0.25, 0), is weak: its Kane energy 2|p|²/m is 0.05 eV, as a mean over polarisations. The first transition at that point whose mean Kane energy is 1 eV or more lies 1.23 eV higher.", "Some polarisation reaches 1 per μm at 5.09 eV, and at 5.19 eV all of them do, a spread of 0.10 eV. The first polarisation lies at 7° from a and the last at 4° from c, 73° apart.", "Up to 12 eV, the mean ε₂, smoothed by 0.1 eV, has peaks of 5.2 at 6.6 eV and 2.7 at 10.8 eV.", "The remaining notes are on the crystal's structure and ground state.", "Its volume ends 10% smaller than in the measured structure from which it began. The calculation leaves out thermal and zero-point expansion."]}, "run_times": {"this_property": ["HSE06 single point with band energies (68 atoms, 12 k-points, bands at 4 k-points): 20 s on 16 vCPUs (AMD EPYC).", "r²SCAN+rVV10 single point with independent-particle optics (68 atoms, 32 k-points, 239 bands, k·p interpolation between the k-points): 26 s on 16 vCPUs (AMD EPYC).", "r²SCAN+rVV10 single point with independent-particle optics (68 atoms, 32 k-points, 1 k-point for the optics, 97 empty bands): 21 s on 16 vCPUs (AMD EPYC).", "Together these used 18 vCPU-minutes."]}}